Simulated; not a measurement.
{"formula": "NiTi(PO4)2", "space_group": "R3", "property": "band gap", "method": {"name": "HSE06, without phonons or spin–orbit coupling", "program": "dft", "known_error": "In our tests on 44 magnetic insulators of 3d metals, HSE06 missed the measured gap, mostly an edge of absorption, by 0.7 eV on average, and was usually too wide."}, "notes": ["Whether the gap is direct is judged in the zone of the magnetic cell, which is twice as large as the crystal's primitive cell and folds its bands.", "Excitations within a partly filled d shell can absorb light far below this gap.", "The remaining notes are on the crystal's structure and ground state.", "r²SCAN+U can choose the wrong magnetic order, or give one to a crystal that really has none."], "structure": {"cell": {"a": 8.543, "c": 20.365}, "sites": [["Ni", "3a", 0, 0, 0], ["Ni", "3a", 0, 0, 0.1381], ["Ni", "3a", 0, 0, 0.4992], ["Ti", "3a", 0, 0, 0.3527], ["Ti", "3a", 0, 0, 0.6427], ["Ti", "3a", 0, 0, 0.8556], ["P", "9b", 0.0379, 0.6681, 0.4149], ["P", "9b", 0.0387, 0.3714, 0.9121], ["O", "9b", 0.0062, 0.1923, 0.3073], ["O", "9b", 0.0044, 0.8109, 0.8096], ["O", "9b", 0.0196, 0.1822, 0.9234], ["O", "9b", 0.0177, 0.8373, 0.4236], ["O", "9b", 0.1303, 0.4626, 0.8504], ["O", "9b", 0.1592, 0.6924, 0.3556], ["O", "9b", 0.1659, 0.6895, 0.7357], ["O", "9b", 0.1641, 0.4907, 0.2425]], "relaxed_in": "r²SCAN+U (U = 2.4 eV on Ni and 1.4 eV on Ti)", "starting_structure": "a calculated one from the Materials Project"}, "values": {"band_gap_eV": 3.59, "gap_type": "indirect, but nearly direct", "least_direct_gap_eV": 3.62, "sizes_of_the_largest_moments_within_atomic_spheres_μB": {"Ni": 1.77}}, "ground_state": {"method": "r²SCAN+U", "program": "dft", "energy_above_hull_meV_per_atom": 23, "band_gap_eV": 2.7, "magnetic_order": "antiferromagnetic"}, "run_times": {"this_property": ["HSE06 single point with band energies (72 atoms, 4 k-points, bands at 4 k-points, spin-polarised): 2.5 min on 32 vCPUs (AMD EPYC)."]}}